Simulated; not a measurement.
{"formula": "La2Pt4Al3Ge", "space_group": "P-4m2", "property": "plasma frequency and Fermi velocity", "method": {"name": "r²SCAN", "program": "The DFT code and BoltzTraP2 26.3.1", "known_error": "In our tests on 28 metals, its plasma frequencies missed the measured ones by 13% in the median and were mostly too high, most of all in the magnets Fe and FeSn, at 1.7 and 2.6 times the measured."}, "notes": ["BoltzTraP2 interpolated the bands from 660 irreducible k-points. The sums over the Fermi surface are at 300 K, without spin–orbit coupling. The plasma frequency is Drude's, unscreened. All electrons are taken to have one mean free path λ, which isn't calculated. Correlations that make electrons heavier are left out."], "structure": {"cell": {"a": 4.379, "c": 10.155}, "sites": [["La", "2g", 0, 0.5, 0.2538], ["Pt", "1a", 0, 0, 0], ["Pt", "1b", 0.5, 0.5, 0], ["Pt", "2g", 0, 0.5, 0.6296], ["Al", "1c", 0.5, 0.5, 0.5], ["Al", "2g", 0, 0.5, 0.8765], ["Ge", "1d", 0, 0, 0.5]], "relaxed_in": "r²SCAN", "starting_structure": "a calculated one from the Alexandria database"}, "values": {"plasma_frequency_eV": 4.3, "rms_fermi_velocity_1e5_m_per_s": 5.11, "resistivity_times_mean_free_path_1e-16_ohm_m2": 14.2, "lowest_plasma_frequency_eV": 2.53, "highest_plasma_frequency_eV": 4.95, "resistivity_times_mean_free_path_along_best_axis_1e-16_ohm_m2": 10.9, "resistivity_times_mean_free_path_along_worst_axis_1e-16_ohm_m2": 37.2}, "ground_state": {"method": "r²SCAN", "program": "dft", "energy_above_hull_meV_per_atom": 24, "magnetic_order": "none"}, "notes_on_the_results": {"notes": ["The plasma frequency is 4.95 eV in the ab plane and 2.53 along c, with a root mean square of 4.30. On their own k-mesh, these sums have 0.53 states per eV and atom at the Fermi level.", "The resistivity times λ is 10.9 × 10⁻¹⁶ Ω m² in the ab plane and 37.2 along c, with a harmonic mean of 14.2."]}, "run_times": {"this_property": ["r²SCAN single point with band energies (10 atoms, 256 k-points, bands at 50 k-points): 31 s on 4 vCPUs (AMD EPYC).", "r²SCAN single point with band energies, 6 runs (10 atoms, 256 k-points): from 14 s (bands at 115 k-points) to 30 s (bands at 660 k-points) on 16 vCPUs (AMD EPYC), summing to 2.3 min.", "BoltzTraP2, band interpolation and Boltzmann transport, 4 runs (10 atoms, 8 bands): from 4 s (50 irreducible k-points) to 9 s (660 irreducible k-points) on 4 vCPUs (AMD EPYC), summing to 23 s.", "Together these used 40 vCPU-minutes."]}}